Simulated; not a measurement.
{"series": "On fluorides and fluorinated surfaces, SnCl₄ hands one Cl to a metal atom, and leaves with one of the surface's halogen atoms", "what_changes": "the surface", "about": "These values are gathered from the members' own records, and the series may have further members that aren't given here. A pair of members is compared in the methods that have both. The methods disagree on it if two put it in opposite orders, each by more than any stated margin, and it's otherwise too close to tell if one is within that margin. Signs are counted likewise. A percentage is null where the mean size is within the margin. Agreement between methods doesn't show that they're right.", "quantities": [{"quantity": "the barrier from the lowest earlier minimum on the surface to the saddle, in eV", "methods_and_checks": [{"for": ["HfF₄(100)", "InF₃(01-12)", "LaF₃(0001)", "LiF(100)", "MgF₂(110)", "ScF₃(100) at its fivefold site", "ZnF₂(110)", "amorphous AlOF", "amorphous Al₂O₃ with 7.2 F per nm²", "amorphous HfF₄", "amorphous HfO₂ with 6.7 F per nm²", "fluorinated bixbyite In₂O₃(111), with 3.4 F per nm²", "fluorinated monoclinic HfO₂(-111), with 18.3 F per nm²", "fluorinated monoclinic ZrO₂(-111), with 18.0 F per nm²", "fluorinated wurtzite ZnO(10-10), with 11.9 F per nm²", "fluorinated α-Al₂O₃(0001), with 10.2 F per nm²", "fluorinated α-Al₂O₃(0001), with 15.3 F per nm²", "fluorinated β-Ga₂O₃(010), with 11.6 F per nm²", "α-AlF₃(01-12) at its fivefold site", "α-AlF₃(01-12) at its sixfold site", "α-AlF₃(01-12) with one added AlF₃ unit", "β-ZrF₄(-111)", "β-ZrF₄(100)", "β-ZrF₄(100) with one added ZrF₄ unit"], "about": "A model of a step in thermal atomic layer etching. Materials and reagents are varied systematically, so this pair needn't be a known or workable etch. A star marks what is bound to the surface. Each gas is the one written molecule, though some would condense or form dimers, as those of Al and Ga do strongly. Plane-wave PAW DFT on slabs in the DFT code, with no zero-point terms. A learned potential proposed the structures, r²SCAN+rVV10 converged them, and any other method is a single point on those. This sort missed our check against the temperatures at which chlorosilanes begin to exchange Cl for F on fluoride powders, which tests only an order. Over 14 cases, the path's highest point over the free reagent in r²SCAN+rVV10 put 16 of 22 like pairs (73%) in the measured order, where the mark was 75% and chance gives 50%. No other reagent or sort of surface was tested. Si(CH₃)₄, which doesn't react, lay above SiCl₄ on 5 of the 5 fluorides that have both values, where the mark was 5 of 6. No single step's measured barrier was found. RPBE has no dispersion term, so can put a state that dispersion binds, as it does a large adsorbed molecule, far too high. The methods' agreement is therefore also counted without it. A search with twice the effort and another seed led DFT to a highest saddle or a product over 0.1 eV lower in 8 of 28 repeated cases (by up to 1.19 eV), and to another sort of outcome in 3. On bare oxides alone, it found a lower one in 4 of 7. "}, {"for": ["amorphous SiO₂ with 4.1 F per nm²", "α-cristobalite SiO₂(101) with 4.9 F per nm²"], "about": "A model of a step in thermal atomic layer etching. Materials and reagents are varied systematically, so this pair needn't be a known or workable etch. A star marks what is bound to the surface. Each gas is the one written molecule, though some would condense or form dimers, as those of Al and Ga do strongly. Plane-wave PAW DFT on slabs in the DFT code, with no zero-point terms. A learned potential proposed the structures, r²SCAN+rVV10 converged them, and any other method is a single point on those. This sort missed our check against the temperatures at which chlorosilanes begin to exchange Cl for F on fluoride powders, which tests only an order. Over 14 cases, the path's highest point over the free reagent in r²SCAN+rVV10 put 16 of 22 like pairs (73%) in the measured order, where the mark was 75% and chance gives 50%. No other reagent or sort of surface was tested. Si(CH₃)₄, which doesn't react, lay above SiCl₄ on 5 of the 5 fluorides that have both values, where the mark was 5 of 6. No single step's measured barrier was found. RPBE has no dispersion term, so can put a state that dispersion binds, as it does a large adsorbed molecule, far too high. The methods' agreement is therefore also counted without it. A value “on a cluster” is a hybrid's on the slab, corrected to the named method on a cluster that is cut from it, and so isn't independent of that hybrid's. A search with twice the effort and another seed led DFT to a highest saddle or a product over 0.1 eV lower in 8 of 28 repeated cases (by up to 1.19 eV), and to another sort of outcome in 3. On bare oxides alone, it found a lower one in 4 of 7. "}], "members": [{"member": "HfF₄(100)", "note": "F* + SnCl₄ → Cl* + SnFCl₃. Sn goes to a terminal F of the same Hf atom. The Sn–F bond is already made at the path's start, and its forming may have a barrier. In r²SCAN+rVV10 this path's own products lie 0.9 eV above the saddle.", "r²SCAN+rVV10": 0.46, "HSE06-D3(BJ)": 0.46, "rev-vdW-DF2": 0.47, "RPBE": 0.43, "ωB97M-V": 0.45}, {"member": "InF₃(01-12)", "note": "F* + SnCl₄ → Cl* + SnFCl₃. Sn goes to a bridging F of the same In atom. The Sn–F bond is already made at the path's start, and its forming may have a barrier. In r²SCAN+rVV10 this path's own products lie 0.5 eV above the saddle. No path was converged up to one of its minima, so a higher saddle may lie there. In r²SCAN+rVV10 another proposed path, which wasn't followed, has a saddle 0.5 eV lower. Its path's highest saddle is another motion's."}, {"member": "LaF₃(0001)", "note": "F* + SnCl₄ → Cl* + SnFCl₃. Sn goes to a bridging F that isn't bonded to that La atom. In r²SCAN+rVV10 this path's own products lie 0.6 eV above the saddle.", "r²SCAN+rVV10": 0.91, "HSE06-D3(BJ)": 1.02, "rev-vdW-DF2": 1.04, "RPBE": 1.31, "ωB97M-V": 0.98}, {"member": "LiF(100)", "note": "F* + SnCl₄ → Cl* + SnFCl₃. Sn goes to a bridging F of the same Li atom. The path rises with no saddle."}, {"member": "MgF₂(110)", "note": "F* + SnCl₄ → Cl* + SnFCl₃. Sn goes to a bridging F that isn't bonded to that Mg atom. The Sn–F bond is already made at the path's start, and its forming may have a barrier. In r²SCAN+rVV10 this path's own products lie 2.2 eV above the saddle. Its own record lists a doubt. Its saddle is very loose, or another motion's.", "r²SCAN+rVV10": 0.69, "HSE06-D3(BJ)": 0.65, "rev-vdW-DF2": 0.67, "RPBE": 0.68, "ωB97M-V": 0.65}, {"member": "ScF₃(100) at its fivefold site", "note": "F* + SnCl₄ → Cl* + SnFCl₃. Sn goes to a terminal F that isn't bonded to that Sc atom. The path rises with no saddle."}, {"member": "ZnF₂(110)", "note": "F* + SnCl₄ → Cl* + SnFCl₃. Sn goes to a bridging F that isn't bonded to that Zn atom. The Sn–F bond is already made at the path's start, and its forming may have a barrier. In r²SCAN+rVV10 this path's own products lie 1.9 eV above the saddle. Its own record lists a doubt.", "r²SCAN+rVV10": 0.2, "HSE06-D3(BJ)": 0.17, "rev-vdW-DF2": 0.15, "RPBE": 0.11, "ωB97M-V": 0.17}, {"member": "amorphous AlOF", "note": "F* + SnCl₄ → Cl* + SnFCl₃. Sn goes to a bridging F of the same Al atom. In r²SCAN+rVV10 this path's own products lie 0.6 eV above the saddle. No path was converged up to one of its minima, so a higher saddle may lie there. Its starting surface lies 0.2 eV above its lowest form. Its own record lists a doubt. It counts from the gas bound at another site.", "r²SCAN+rVV10": 1.4, "HSE06-D3(BJ)": 1.37, "rev-vdW-DF2": 1.33, "ωB97M-V": 1.31}, {"member": "amorphous Al₂O₃ with 7.2 F per nm²", "note": "F* + SnCl₄ → Cl* + SnFCl₃. Sn goes to a terminal F that isn't bonded to that Al atom. The Sn–F bond is already made at the path's start, and its forming may have a barrier. In r²SCAN+rVV10 this path's own products lie 0.6 eV above the saddle. No path was converged up to one of its minima, so a higher saddle may lie there. In r²SCAN+rVV10 another proposed path, which wasn't followed, has a saddle 0.4 eV lower. It's on the prepared surface, which can rebuild to a lower form. Its own record lists a doubt.", "r²SCAN+rVV10": 0.66, "HSE06-D3(BJ)": 0.81, "rev-vdW-DF2": 0.67, "RPBE": 0.25, "ωB97M-V": 0.81}, {"member": "amorphous HfF₄", "note": "F* + SnCl₄ → Cl* + SnFCl₃. Sn goes to a terminal F of the same Hf atom. The Sn–F bond is already made at the path's start, and its forming may have a barrier. In r²SCAN+rVV10 this path's own products lie 1.0 eV above the saddle. Its own record lists a doubt.", "r²SCAN+rVV10": 0.36, "HSE06-D3(BJ)": 0.31, "rev-vdW-DF2": 0.33, "RPBE": 0.04, "ωB97M-V": 0.35}, {"member": "amorphous HfO₂ with 6.7 F per nm²", "note": "F* + SnCl₄ → Cl* + SnFCl₃. Sn goes to a terminal F of the same Hf atom. The Sn–F bond is already made at the path's start, and its forming may have a barrier. In r²SCAN+rVV10 this path's own products lie 1.0 eV above the saddle. No path was converged up to one of its minima, so a higher saddle may lie there. The whole face can rebuild to a lower form. Its starting surface lies 0.2 eV above its lowest form. Its own record lists a doubt. It counts from the gas bound at another site. In the adsorbed complex one of the surface's F atoms, F82, has also moved 2.9 Å and left Hf64 for the Sn. Cl99 bridges Hf64 and Hf74 in its place, with its Sn–Cl bond 12% longer than in the gas. ", "r²SCAN+rVV10": 1.04, "HSE06-D3(BJ)": 1.1, "rev-vdW-DF2": 0.9, "RPBE": 0.57, "ωB97M-V": 0.98}, {"member": "amorphous SiO₂ with 4.1 F per nm²", "note": "F* + SnCl₄ → Cl* + SnFCl₃. Sn goes to a terminal F of the same Si atom. It's on the prepared surface, which can rebuild to a lower form. Its own record lists a doubt.", "r²SCAN+rVV10": 1.55, "CCSD(T) on a cluster": 1.8, "HSE06-D3(BJ)": 1.71, "rev-vdW-DF2": 1.56, "RPBE": 1.65, "ωB97M-V": 1.65}, {"member": "fluorinated bixbyite In₂O₃(111), with 3.4 F per nm²", "note": "F* + SnCl₄ → Cl* + SnFCl₃. Sn goes to a bridging F that isn't bonded to that In atom. The Sn–F bond is already made at the path's start, and its forming may have a barrier. In r²SCAN+rVV10 this path's own products lie 0.6 eV above the saddle. No path was converged up to one of its minima, so a higher saddle may lie there. Its own record lists a doubt. It counts from the gas bound at another site.", "HSE06-D3(BJ)": 1.3, "rev-vdW-DF2": 1.26, "RPBE": 1.04}, {"member": "fluorinated monoclinic HfO₂(-111), with 18.3 F per nm²", "note": "F* + SnCl₄ → Cl* + SnFCl₃. Sn goes to a bridging F that isn't bonded to that Hf atom. The path starts after a move of one of the surface's F, whose barrier is unknown. In r²SCAN+rVV10 this path's own products lie 0.5 eV above the saddle. In r²SCAN+rVV10 another proposed path, which the kept run didn't follow, has a saddle 0.2 eV lower. It's on the prepared surface, which can rebuild to a lower form. Its path's highest saddle is another motion's."}, {"member": "fluorinated monoclinic ZrO₂(-111), with 18.0 F per nm²", "note": "F* + SnCl₄ → Cl* + SnFCl₃. Sn goes to a bridging F that isn't bonded to that Zr atom. The path starts after a move of one of the surface's F, whose barrier is unknown. In r²SCAN+rVV10 this path's own products lie 0.6 eV above the saddle. Once the gas had left, the ligand moved to another atom. It's on the prepared surface, which can rebuild to a lower form. Its path's highest saddle is another motion's."}, {"member": "fluorinated wurtzite ZnO(10-10), with 11.9 F per nm²", "note": "No reliable value was found."}, {"member": "fluorinated α-Al₂O₃(0001), with 10.2 F per nm²", "note": "F* + SnCl₄ → Cl* + SnFCl₃. Sn goes to a terminal F of the same Al atom. The Sn–F bond is already made at the path's start, and its forming may have a barrier. It's on the prepared surface, which can rebuild to a lower form. A path with no barrier was found."}, {"member": "fluorinated α-Al₂O₃(0001), with 15.3 F per nm²", "note": "F* + SnCl₄ → Cl* + SnFCl₃. Sn goes to a bridging F of the same Al atom. The path also pulls the metal atom from its site. In r²SCAN+rVV10 this path's own products lie 0.9 eV above the saddle. Its path ends far above the lowest product."}, {"member": "fluorinated β-Ga₂O₃(010), with 11.6 F per nm²", "note": "F* + SnCl₄ → Cl* + SnFCl₃. Sn goes to a bridging F of the same Ga atom. The Sn–F bond is already made at the path's start, and its forming may have a barrier. In r²SCAN+rVV10 this path's own products lie 0.8 eV above the saddle. No path was converged up to one of its minima, so a higher saddle may lie there. It's on the prepared surface, which can rebuild to a lower form. Its own record lists a doubt. It counts from the gas bound at another site.", "r²SCAN+rVV10": 0.62, "HSE06-D3(BJ)": 0.59, "rev-vdW-DF2": 0.64, "RPBE": 0.78, "ωB97M-V": 0.61}, {"member": "α-AlF₃(01-12) at its fivefold site", "note": "F* + SnCl₄ → Cl* + SnFCl₃. Sn goes to a terminal F that isn't bonded to that Al atom. Once the gas had left, the ligand moved to another atom. The path rises with no saddle."}, {"member": "α-AlF₃(01-12) at its sixfold site", "note": "F* + SnCl₄ → Cl* + SnFCl₃. Sn goes to a terminal F of the same Al atom. The path starts after a move of one of the surface's F, whose barrier is unknown. In r²SCAN+rVV10 this path's own products lie 0.8 eV above the saddle. No path was converged up to one of its minima, so a higher saddle may lie there. In r²SCAN+rVV10 another proposed path, which wasn't followed, has a saddle 0.3 eV lower. Its path's highest saddle is another motion's."}, {"member": "α-AlF₃(01-12) with one added AlF₃ unit", "note": "F* + SnCl₄ → Cl* + SnFCl₃. Sn goes to a terminal F of the same Al atom. In r²SCAN+rVV10 this path's own products lie 0.2 eV above the saddle. In r²SCAN+rVV10 another proposed path, which wasn't followed, has a saddle 0.4 eV lower. Its own record lists a doubt.", "r²SCAN+rVV10": 1.97, "HSE06-D3(BJ)": 1.85, "rev-vdW-DF2": 1.69, "RPBE": 0.91, "ωB97M-V": 1.87}, {"member": "α-cristobalite SiO₂(101) with 4.9 F per nm²", "note": "F* + SnCl₄ → Cl* + SnFCl₃. Sn goes to a terminal F of the same Si atom.", "r²SCAN+rVV10": 1.49, "CCSD(T) on a cluster": 1.74, "HSE06-D3(BJ)": 1.63, "rev-vdW-DF2": 1.54, "RPBE": 2.02, "ωB97M-V": 1.57}, {"member": "β-ZrF₄(-111)", "note": "F* + SnCl₄ → Cl* + SnFCl₃. Sn goes to a terminal F of the same Zr atom. In r²SCAN+rVV10 this path's own products lie 0.6 eV above the saddle. DFT also followed a path whose top lies 0.11 eV lower. In r²SCAN+rVV10 another proposed path, which the kept run didn't follow, has a saddle 0.2 eV lower. Its own record lists a doubt. Its saddle is very loose, or another motion's.", "r²SCAN+rVV10": 0.59, "HSE06-D3(BJ)": 0.75, "rev-vdW-DF2": 0.73, "RPBE": 0.82, "ωB97M-V": 0.65}, {"member": "β-ZrF₄(100)", "note": "F* + SnCl₄ → Cl* + SnFCl₃. Sn goes to a terminal F of the same Zr atom. The Sn–F bond is already made at the path's start, and its forming may have a barrier. In r²SCAN+rVV10 this path's own products lie 0.8 eV above the saddle.", "r²SCAN+rVV10": 0.48, "HSE06-D3(BJ)": 0.5, "rev-vdW-DF2": 0.5, "RPBE": 0.45, "ωB97M-V": 0.49}, {"member": "β-ZrF₄(100) with one added ZrF₄ unit", "note": "F* + SnCl₄ → Cl* + SnFCl₃. Sn goes to a terminal F of the same Zr atom. The Sn–F bond is already made at the path's start, and its forming may have a barrier. In r²SCAN+rVV10 this path's own products lie 1.2 eV above the saddle. Its path's highest saddle is another motion's."}]}, {"quantity": "the largest rise on the whole way from the reactants to the products, any desorption included, in eV", "methods_and_checks": [{"for": ["HfF₄(100)", "InF₃(01-12)", "LaF₃(0001)", "LiF(100)", "MgF₂(110)", "ScF₃(100) at its fivefold site", "ZnF₂(110)", "amorphous AlOF", "amorphous Al₂O₃ with 7.2 F per nm²", "amorphous HfF₄", "amorphous HfO₂ with 6.7 F per nm²", "fluorinated bixbyite In₂O₃(111), with 3.4 F per nm²", "fluorinated monoclinic HfO₂(-111), with 18.3 F per nm²", "fluorinated monoclinic ZrO₂(-111), with 18.0 F per nm²", "fluorinated wurtzite ZnO(10-10), with 11.9 F per nm²", "fluorinated α-Al₂O₃(0001), with 10.2 F per nm²", "fluorinated α-Al₂O₃(0001), with 15.3 F per nm²", "fluorinated β-Ga₂O₃(010), with 11.6 F per nm²", "α-AlF₃(01-12) at its fivefold site", "α-AlF₃(01-12) at its sixfold site", "α-AlF₃(01-12) with one added AlF₃ unit", "β-ZrF₄(-111)", "β-ZrF₄(100)", "β-ZrF₄(100) with one added ZrF₄ unit"], "about": "A model of a step in thermal atomic layer etching. Materials and reagents are varied systematically, so this pair needn't be a known or workable etch. A star marks what is bound to the surface. Each gas is the one written molecule, though some would condense or form dimers, as those of Al and Ga do strongly. Plane-wave PAW DFT on slabs in the DFT code, with no zero-point terms. A learned potential proposed the structures, r²SCAN+rVV10 converged them, and any other method is a single point on those. This sort missed our check against the temperatures at which chlorosilanes begin to exchange Cl for F on fluoride powders, which tests only an order. Over 14 cases, the path's highest point over the free reagent in r²SCAN+rVV10 put 16 of 22 like pairs (73%) in the measured order, where the mark was 75% and chance gives 50%. No other reagent or sort of surface was tested. Si(CH₃)₄, which doesn't react, lay above SiCl₄ on 5 of the 5 fluorides that have both values, where the mark was 5 of 6. No single step's measured barrier was found. RPBE has no dispersion term, so can put a state that dispersion binds, as it does a large adsorbed molecule, far too high. The methods' agreement is therefore also counted without it. A search with twice the effort and another seed led DFT to a highest saddle or a product over 0.1 eV lower in 8 of 28 repeated cases (by up to 1.19 eV), and to another sort of outcome in 3. On bare oxides alone, it found a lower one in 4 of 7. "}, {"for": ["amorphous SiO₂ with 4.1 F per nm²", "α-cristobalite SiO₂(101) with 4.9 F per nm²"], "about": "A model of a step in thermal atomic layer etching. Materials and reagents are varied systematically, so this pair needn't be a known or workable etch. A star marks what is bound to the surface. Each gas is the one written molecule, though some would condense or form dimers, as those of Al and Ga do strongly. Plane-wave PAW DFT on slabs in the DFT code, with no zero-point terms. A learned potential proposed the structures, r²SCAN+rVV10 converged them, and any other method is a single point on those. This sort missed our check against the temperatures at which chlorosilanes begin to exchange Cl for F on fluoride powders, which tests only an order. Over 14 cases, the path's highest point over the free reagent in r²SCAN+rVV10 put 16 of 22 like pairs (73%) in the measured order, where the mark was 75% and chance gives 50%. No other reagent or sort of surface was tested. Si(CH₃)₄, which doesn't react, lay above SiCl₄ on 5 of the 5 fluorides that have both values, where the mark was 5 of 6. No single step's measured barrier was found. RPBE has no dispersion term, so can put a state that dispersion binds, as it does a large adsorbed molecule, far too high. The methods' agreement is therefore also counted without it. A value “on a cluster” is a hybrid's on the slab, corrected to the named method on a cluster that is cut from it, and so isn't independent of that hybrid's. A search with twice the effort and another seed led DFT to a highest saddle or a product over 0.1 eV lower in 8 of 28 repeated cases (by up to 1.19 eV), and to another sort of outcome in 3. On bare oxides alone, it found a lower one in 4 of 7. "}]}, {"quantity": "the saddle's energy from the gas, in eV", "methods_and_checks": [{"for": ["HfF₄(100)", "InF₃(01-12)", "LaF₃(0001)", "LiF(100)", "MgF₂(110)", "ScF₃(100) at its fivefold site", "ZnF₂(110)", "amorphous AlOF", "amorphous Al₂O₃ with 7.2 F per nm²", "amorphous HfF₄", "amorphous HfO₂ with 6.7 F per nm²", "fluorinated bixbyite In₂O₃(111), with 3.4 F per nm²", "fluorinated monoclinic HfO₂(-111), with 18.3 F per nm²", "fluorinated monoclinic ZrO₂(-111), with 18.0 F per nm²", "fluorinated wurtzite ZnO(10-10), with 11.9 F per nm²", "fluorinated α-Al₂O₃(0001), with 10.2 F per nm²", "fluorinated α-Al₂O₃(0001), with 15.3 F per nm²", "fluorinated β-Ga₂O₃(010), with 11.6 F per nm²", "α-AlF₃(01-12) at its fivefold site", "α-AlF₃(01-12) at its sixfold site", "α-AlF₃(01-12) with one added AlF₃ unit", "β-ZrF₄(-111)", "β-ZrF₄(100)", "β-ZrF₄(100) with one added ZrF₄ unit"], "about": "A model of a step in thermal atomic layer etching. Materials and reagents are varied systematically, so this pair needn't be a known or workable etch. A star marks what is bound to the surface. Each gas is the one written molecule, though some would condense or form dimers, as those of Al and Ga do strongly. Plane-wave PAW DFT on slabs in the DFT code, with no zero-point terms. A learned potential proposed the structures, r²SCAN+rVV10 converged them, and any other method is a single point on those. This sort missed our check against the temperatures at which chlorosilanes begin to exchange Cl for F on fluoride powders, which tests only an order. Over 14 cases, the path's highest point over the free reagent in r²SCAN+rVV10 put 16 of 22 like pairs (73%) in the measured order, where the mark was 75% and chance gives 50%. No other reagent or sort of surface was tested. Si(CH₃)₄, which doesn't react, lay above SiCl₄ on 5 of the 5 fluorides that have both values, where the mark was 5 of 6. No single step's measured barrier was found. RPBE has no dispersion term, so can put a state that dispersion binds, as it does a large adsorbed molecule, far too high. The methods' agreement is therefore also counted without it. A search with twice the effort and another seed led DFT to a highest saddle or a product over 0.1 eV lower in 8 of 28 repeated cases (by up to 1.19 eV), and to another sort of outcome in 3. On bare oxides alone, it found a lower one in 4 of 7. "}, {"for": ["amorphous SiO₂ with 4.1 F per nm²", "α-cristobalite SiO₂(101) with 4.9 F per nm²"], "about": "A model of a step in thermal atomic layer etching. Materials and reagents are varied systematically, so this pair needn't be a known or workable etch. A star marks what is bound to the surface. Each gas is the one written molecule, though some would condense or form dimers, as those of Al and Ga do strongly. Plane-wave PAW DFT on slabs in the DFT code, with no zero-point terms. A learned potential proposed the structures, r²SCAN+rVV10 converged them, and any other method is a single point on those. This sort missed our check against the temperatures at which chlorosilanes begin to exchange Cl for F on fluoride powders, which tests only an order. Over 14 cases, the path's highest point over the free reagent in r²SCAN+rVV10 put 16 of 22 like pairs (73%) in the measured order, where the mark was 75% and chance gives 50%. No other reagent or sort of surface was tested. Si(CH₃)₄, which doesn't react, lay above SiCl₄ on 5 of the 5 fluorides that have both values, where the mark was 5 of 6. No single step's measured barrier was found. RPBE has no dispersion term, so can put a state that dispersion binds, as it does a large adsorbed molecule, far too high. The methods' agreement is therefore also counted without it. A value “on a cluster” is a hybrid's on the slab, corrected to the named method on a cluster that is cut from it, and so isn't independent of that hybrid's. A search with twice the effort and another seed led DFT to a highest saddle or a product over 0.1 eV lower in 8 of 28 repeated cases (by up to 1.19 eV), and to another sort of outcome in 3. On bare oxides alone, it found a lower one in 4 of 7. "}]}, {"quantity": "the adsorption energy, in eV", "methods_and_checks": [{"for": ["HfF₄(100)", "InF₃(01-12)", "LaF₃(0001)", "LiF(100)", "MgF₂(110)", "ScF₃(100) at its fivefold site", "ZnF₂(110)", "amorphous AlOF", "amorphous Al₂O₃ with 7.2 F per nm²", "amorphous HfF₄", "amorphous HfO₂ with 6.7 F per nm²", "fluorinated bixbyite In₂O₃(111), with 3.4 F per nm²", "fluorinated monoclinic HfO₂(-111), with 18.3 F per nm²", "fluorinated monoclinic ZrO₂(-111), with 18.0 F per nm²", "fluorinated wurtzite ZnO(10-10), with 11.9 F per nm²", "fluorinated α-Al₂O₃(0001), with 10.2 F per nm²", "fluorinated α-Al₂O₃(0001), with 15.3 F per nm²", "fluorinated β-Ga₂O₃(010), with 11.6 F per nm²", "α-AlF₃(01-12) at its fivefold site", "α-AlF₃(01-12) at its sixfold site", "α-AlF₃(01-12) with one added AlF₃ unit", "β-ZrF₄(-111)", "β-ZrF₄(100)", "β-ZrF₄(100) with one added ZrF₄ unit"], "about": "A model of a step in thermal atomic layer etching. Materials and reagents are varied systematically, so this pair needn't be a known or workable etch. A star marks what is bound to the surface. Each gas is the one written molecule, though some would condense or form dimers, as those of Al and Ga do strongly. Plane-wave PAW DFT on slabs in the DFT code, with no zero-point terms. A learned potential proposed the structures, r²SCAN+rVV10 converged them, and any other method is a single point on those. This sort missed our check against the temperatures at which chlorosilanes begin to exchange Cl for F on fluoride powders, which tests only an order. Over 14 cases, the path's highest point over the free reagent in r²SCAN+rVV10 put 16 of 22 like pairs (73%) in the measured order, where the mark was 75% and chance gives 50%. No other reagent or sort of surface was tested. Si(CH₃)₄, which doesn't react, lay above SiCl₄ on 5 of the 5 fluorides that have both values, where the mark was 5 of 6. No single step's measured barrier was found. RPBE has no dispersion term, so can put a state that dispersion binds, as it does a large adsorbed molecule, far too high. The methods' agreement is therefore also counted without it. A search with twice the effort and another seed led DFT to a highest saddle or a product over 0.1 eV lower in 8 of 28 repeated cases (by up to 1.19 eV), and to another sort of outcome in 3. On bare oxides alone, it found a lower one in 4 of 7. "}, {"for": ["amorphous SiO₂ with 4.1 F per nm²", "α-cristobalite SiO₂(101) with 4.9 F per nm²"], "about": "A model of a step in thermal atomic layer etching. Materials and reagents are varied systematically, so this pair needn't be a known or workable etch. A star marks what is bound to the surface. Each gas is the one written molecule, though some would condense or form dimers, as those of Al and Ga do strongly. Plane-wave PAW DFT on slabs in the DFT code, with no zero-point terms. A learned potential proposed the structures, r²SCAN+rVV10 converged them, and any other method is a single point on those. This sort missed our check against the temperatures at which chlorosilanes begin to exchange Cl for F on fluoride powders, which tests only an order. Over 14 cases, the path's highest point over the free reagent in r²SCAN+rVV10 put 16 of 22 like pairs (73%) in the measured order, where the mark was 75% and chance gives 50%. No other reagent or sort of surface was tested. Si(CH₃)₄, which doesn't react, lay above SiCl₄ on 5 of the 5 fluorides that have both values, where the mark was 5 of 6. No single step's measured barrier was found. RPBE has no dispersion term, so can put a state that dispersion binds, as it does a large adsorbed molecule, far too high. The methods' agreement is therefore also counted without it. A value “on a cluster” is a hybrid's on the slab, corrected to the named method on a cluster that is cut from it, and so isn't independent of that hybrid's. A search with twice the effort and another seed led DFT to a highest saddle or a product over 0.1 eV lower in 8 of 28 repeated cases (by up to 1.19 eV), and to another sort of outcome in 3. On bare oxides alone, it found a lower one in 4 of 7. "}], "members": [{"member": "HfF₄(100)", "note": "F* + SnCl₄ → Cl* + SnFCl₃. The gas is bound as an adduct, by its Sn to the surface's F.", "r²SCAN+rVV10": -0.8, "HSE06-D3(BJ)": -0.71, "rev-vdW-DF2": -0.49, "RPBE": 0.63, "ωB97M-V": -0.8}, {"member": "InF₃(01-12)", "note": "F* + SnCl₄ → Cl* + SnFCl₃. The gas is bound as an adduct, by its Sn to the surface's F. Its own record lists a doubt.", "r²SCAN+rVV10": -1.65, "HSE06-D3(BJ)": -1.33, "rev-vdW-DF2": -1.2, "RPBE": 0.33, "ωB97M-V": -1.44}, {"member": "LaF₃(0001)", "note": "F* + SnCl₄ → Cl* + SnFCl₃. The gas is bound as an adduct, by its Sn to the surface's F.", "r²SCAN+rVV10": -1.29, "HSE06-D3(BJ)": -1.32, "rev-vdW-DF2": -0.95, "RPBE": 0.22, "ωB97M-V": -1.26}, {"member": "LiF(100)", "note": "F* + SnCl₄ → Cl* + SnFCl₃. The gas is bound as an adduct, by its Sn to the surface's F.", "r²SCAN+rVV10": -0.57, "HSE06-D3(BJ)": -0.78, "rev-vdW-DF2": -0.35, "RPBE": 0.41, "ωB97M-V": -0.49}, {"member": "MgF₂(110)", "note": "F* + SnCl₄ → Cl* + SnFCl₃. The gas is bound as an adduct, by its Sn to the surface's F. Its own record lists a doubt.", "r²SCAN+rVV10": -1.4, "HSE06-D3(BJ)": -1.29, "rev-vdW-DF2": -0.96, "RPBE": 0.29, "ωB97M-V": -1.29}, {"member": "ScF₃(100) at its fivefold site", "note": "F* + SnCl₄ → Cl* + SnFCl₃. The gas is bound as an adduct, by its Sn to the surface's F.", "r²SCAN+rVV10": -1.84, "HSE06-D3(BJ)": -1.47, "rev-vdW-DF2": -1.15, "RPBE": 0.44, "ωB97M-V": -1.76}, {"member": "ZnF₂(110)", "note": "F* + SnCl₄ → Cl* + SnFCl₃. The gas is bound as an adduct, by its Sn to the surface's F. Its own record lists a doubt.", "r²SCAN+rVV10": -1.48, "HSE06-D3(BJ)": -1.21, "rev-vdW-DF2": -0.97, "RPBE": 0.43, "ωB97M-V": -1.33}, {"member": "amorphous AlOF", "note": "F* + SnCl₄ → Cl* + SnFCl₃. The gas is bound as an adduct, by its Sn to the surface's O. Its starting surface lies 0.2 eV above its lowest form. Its own record lists a doubt.", "r²SCAN+rVV10": -1.38, "HSE06-D3(BJ)": -1.4, "rev-vdW-DF2": -1.09, "RPBE": 0.08, "ωB97M-V": -1.32}, {"member": "amorphous Al₂O₃ with 7.2 F per nm²", "note": "F* + SnCl₄ → Cl* + SnFCl₃. The gas is bound as an adduct, by its Sn to the surface's F. It's on the prepared surface, which can rebuild to a lower form. Its own record lists a doubt.", "r²SCAN+rVV10": -0.74, "HSE06-D3(BJ)": -0.78, "rev-vdW-DF2": -0.49, "RPBE": 0.72, "ωB97M-V": -0.78}, {"member": "amorphous HfF₄", "note": "F* + SnCl₄ → Cl* + SnFCl₃. Its own record lists a doubt.", "r²SCAN+rVV10": -0.87, "HSE06-D3(BJ)": -0.75, "rev-vdW-DF2": -0.53, "RPBE": 0.7, "ωB97M-V": -0.86}, {"member": "amorphous HfO₂ with 6.7 F per nm²", "note": "F* + SnCl₄ → Cl* + SnFCl₃. The gas is bound as an adduct, by its Sn to the surface's F. The whole face can rebuild to a lower form. Its starting surface lies 0.2 eV above its lowest form. Its own record lists a doubt. In the adsorbed complex one of the surface's F atoms, F82, has also moved 2.9 Å and left Hf64 for the Sn. Cl99 bridges Hf64 and Hf74 in its place, with its Sn–Cl bond 12% longer than in the gas. ", "r²SCAN+rVV10": -1.52, "HSE06-D3(BJ)": -1.44, "rev-vdW-DF2": -0.96, "RPBE": 0.58, "ωB97M-V": -1.41}, {"member": "amorphous SiO₂ with 4.1 F per nm²", "note": "F* + SnCl₄ → Cl* + SnFCl₃. It's on the prepared surface, which can rebuild to a lower form. Its own record lists a doubt.", "r²SCAN+rVV10": -0.6, "CCSD(T) on a cluster": -0.61, "HSE06-D3(BJ)": -0.74, "rev-vdW-DF2": -0.49, "RPBE": 0.41, "ωB97M-V": -0.64}, {"member": "fluorinated bixbyite In₂O₃(111), with 3.4 F per nm²", "note": "F* + SnCl₄ → Cl* + SnFCl₃. The gas is bound as an adduct, by its Sn to the surface's O. Its own record lists a doubt.", "HSE06-D3(BJ)": -2.07, "rev-vdW-DF2": -1.44, "RPBE": 0.14, "ωB97M-V": -1.96}, {"member": "fluorinated monoclinic HfO₂(-111), with 18.3 F per nm²", "note": "F* + SnCl₄ → Cl* + SnFCl₃. It's on the prepared surface, which can rebuild to a lower form. Its own record lists a doubt.", "r²SCAN+rVV10": -0.56, "HSE06-D3(BJ)": -0.69, "rev-vdW-DF2": -0.4, "RPBE": 0.39, "ωB97M-V": -0.6}, {"member": "fluorinated monoclinic ZrO₂(-111), with 18.0 F per nm²", "note": "F* + SnCl₄ → Cl* + SnFCl₃. Once the gas had left, the ligand moved to another atom. It's on the prepared surface, which can rebuild to a lower form. Its own record lists a doubt.", "r²SCAN+rVV10": -0.55, "HSE06-D3(BJ)": -0.7, "rev-vdW-DF2": -0.4, "RPBE": 0.4, "ωB97M-V": -0.59}, {"member": "fluorinated wurtzite ZnO(10-10), with 11.9 F per nm²", "note": "F* + SnCl₄ → Cl* + SnFCl₃. The gas is bound as an adduct, by its Sn to the surface's F. It's on the prepared surface, which can rebuild to a lower form. Its own record lists a doubt.", "r²SCAN+rVV10": -1.1, "HSE06-D3(BJ)": -0.91, "rev-vdW-DF2": -0.68, "RPBE": 0.51, "ωB97M-V": -0.94}, {"member": "fluorinated α-Al₂O₃(0001), with 10.2 F per nm²", "note": "F* + SnCl₄ → Cl* + SnFCl₃. The gas is bound as an adduct, by its Sn to the surface's F. It's on the prepared surface, which can rebuild to a lower form. Its own record lists a doubt.", "r²SCAN+rVV10": -0.72, "HSE06-D3(BJ)": -0.72, "rev-vdW-DF2": -0.51, "RPBE": 0.33, "ωB97M-V": -0.68}, {"member": "fluorinated α-Al₂O₃(0001), with 15.3 F per nm²", "note": "F* + SnCl₄ → Cl* + SnFCl₃. Its own record lists a doubt.", "r²SCAN+rVV10": -0.36, "HSE06-D3(BJ)": -0.51, "rev-vdW-DF2": -0.31, "RPBE": 0.2, "ωB97M-V": -0.39}, {"member": "fluorinated β-Ga₂O₃(010), with 11.6 F per nm²", "note": "F* + SnCl₄ → Cl* + SnFCl₃. The gas is bound as an adduct, by its Sn to the surface's F. It's on the prepared surface, which can rebuild to a lower form. Its own record lists a doubt.", "r²SCAN+rVV10": -1.45, "HSE06-D3(BJ)": -1.33, "rev-vdW-DF2": -1.07, "RPBE": 0.14, "ωB97M-V": -1.34}, {"member": "α-AlF₃(01-12) at its fivefold site", "note": "F* + SnCl₄ → Cl* + SnFCl₃. The gas is bound as an adduct, by its Sn to the surface's F. Once the gas had left, the ligand moved to another atom. Its own record lists a doubt.", "r²SCAN+rVV10": -1.5, "HSE06-D3(BJ)": -1.29, "rev-vdW-DF2": -1.1, "RPBE": 0.19, "ωB97M-V": -1.37}, {"member": "α-AlF₃(01-12) at its sixfold site", "note": "F* + SnCl₄ → Cl* + SnFCl₃. The gas is bound as an adduct, by its Sn to the surface's F. Its own record lists a doubt.", "r²SCAN+rVV10": -1.5, "HSE06-D3(BJ)": -1.29, "rev-vdW-DF2": -1.11, "RPBE": 0.19, "ωB97M-V": -1.37}, {"member": "α-AlF₃(01-12) with one added AlF₃ unit", "note": "F* + SnCl₄ → Cl* + SnFCl₃. The gas is bound as an adduct, by its Sn to the surface's F. Its own record lists a doubt.", "r²SCAN+rVV10": -1.53, "rev-vdW-DF2": -1.12, "RPBE": 0.16, "ωB97M-V": -1.41}, {"member": "α-cristobalite SiO₂(101) with 4.9 F per nm²", "note": "F* + SnCl₄ → Cl* + SnFCl₃.", "r²SCAN+rVV10": -0.39, "CCSD(T) on a cluster": -0.37, "HSE06-D3(BJ)": -0.45, "rev-vdW-DF2": -0.3, "RPBE": 0.24, "ωB97M-V": -0.4}, {"member": "β-ZrF₄(-111)", "note": "F* + SnCl₄ → Cl* + SnFCl₃. Its own record lists a doubt.", "r²SCAN+rVV10": -0.56, "HSE06-D3(BJ)": -0.65, "rev-vdW-DF2": -0.42, "RPBE": 0.33, "ωB97M-V": -0.58}, {"member": "β-ZrF₄(100)", "note": "F* + SnCl₄ → Cl* + SnFCl₃. The gas is bound as an adduct, by its Sn to the surface's F.", "r²SCAN+rVV10": -0.73, "HSE06-D3(BJ)": -0.67, "rev-vdW-DF2": -0.43, "RPBE": 0.67, "ωB97M-V": -0.73}, {"member": "β-ZrF₄(100) with one added ZrF₄ unit", "note": "F* + SnCl₄ → Cl* + SnFCl₃. The gas is bound as an adduct, by its Sn to the surface's F. Its starting surface lies 0.1 eV above its lowest form. Its own record lists a doubt.", "r²SCAN+rVV10": -0.94, "HSE06-D3(BJ)": -0.65, "rev-vdW-DF2": -0.34, "RPBE": 1.31, "ωB97M-V": -0.83}]}, {"quantity": "the reaction energy, in eV", "methods_and_checks": [{"for": ["HfF₄(100)", "InF₃(01-12)", "LaF₃(0001)", "LiF(100)", "MgF₂(110)", "ScF₃(100) at its fivefold site", "ZnF₂(110)", "amorphous AlOF", "amorphous Al₂O₃ with 7.2 F per nm²", "amorphous HfF₄", "amorphous HfO₂ with 6.7 F per nm²", "fluorinated bixbyite In₂O₃(111), with 3.4 F per nm²", "fluorinated monoclinic HfO₂(-111), with 18.3 F per nm²", "fluorinated monoclinic ZrO₂(-111), with 18.0 F per nm²", "fluorinated wurtzite ZnO(10-10), with 11.9 F per nm²", "fluorinated α-Al₂O₃(0001), with 10.2 F per nm²", "fluorinated α-Al₂O₃(0001), with 15.3 F per nm²", "fluorinated β-Ga₂O₃(010), with 11.6 F per nm²", "α-AlF₃(01-12) at its fivefold site", "α-AlF₃(01-12) at its sixfold site", "α-AlF₃(01-12) with one added AlF₃ unit", "β-ZrF₄(-111)", "β-ZrF₄(100)", "β-ZrF₄(100) with one added ZrF₄ unit"], "about": "A model of a step in thermal atomic layer etching. Materials and reagents are varied systematically, so this pair needn't be a known or workable etch. A star marks what is bound to the surface. Each gas is the one written molecule, though some would condense or form dimers, as those of Al and Ga do strongly. Plane-wave PAW DFT on slabs in the DFT code, with no zero-point terms. A learned potential proposed the structures, r²SCAN+rVV10 converged them, and any other method is a single point on those. This sort missed our check against the temperatures at which chlorosilanes begin to exchange Cl for F on fluoride powders, which tests only an order. Over 14 cases, the path's highest point over the free reagent in r²SCAN+rVV10 put 16 of 22 like pairs (73%) in the measured order, where the mark was 75% and chance gives 50%. No other reagent or sort of surface was tested. Si(CH₃)₄, which doesn't react, lay above SiCl₄ on 5 of the 5 fluorides that have both values, where the mark was 5 of 6. No single step's measured barrier was found. RPBE has no dispersion term, so can put a state that dispersion binds, as it does a large adsorbed molecule, far too high. The methods' agreement is therefore also counted without it. A search with twice the effort and another seed led DFT to a highest saddle or a product over 0.1 eV lower in 8 of 28 repeated cases (by up to 1.19 eV), and to another sort of outcome in 3. On bare oxides alone, it found a lower one in 4 of 7. "}, {"for": ["amorphous SiO₂ with 4.1 F per nm²", "α-cristobalite SiO₂(101) with 4.9 F per nm²"], "about": "A model of a step in thermal atomic layer etching. Materials and reagents are varied systematically, so this pair needn't be a known or workable etch. A star marks what is bound to the surface. Each gas is the one written molecule, though some would condense or form dimers, as those of Al and Ga do strongly. Plane-wave PAW DFT on slabs in the DFT code, with no zero-point terms. A learned potential proposed the structures, r²SCAN+rVV10 converged them, and any other method is a single point on those. This sort missed our check against the temperatures at which chlorosilanes begin to exchange Cl for F on fluoride powders, which tests only an order. Over 14 cases, the path's highest point over the free reagent in r²SCAN+rVV10 put 16 of 22 like pairs (73%) in the measured order, where the mark was 75% and chance gives 50%. No other reagent or sort of surface was tested. Si(CH₃)₄, which doesn't react, lay above SiCl₄ on 5 of the 5 fluorides that have both values, where the mark was 5 of 6. No single step's measured barrier was found. RPBE has no dispersion term, so can put a state that dispersion binds, as it does a large adsorbed molecule, far too high. The methods' agreement is therefore also counted without it. A value “on a cluster” is a hybrid's on the slab, corrected to the named method on a cluster that is cut from it, and so isn't independent of that hybrid's. A search with twice the effort and another seed led DFT to a highest saddle or a product over 0.1 eV lower in 8 of 28 repeated cases (by up to 1.19 eV), and to another sort of outcome in 3. On bare oxides alone, it found a lower one in 4 of 7. "}], "members": [{"member": "HfF₄(100)", "note": "F* + SnCl₄ → Cl* + SnFCl₃.", "r²SCAN+rVV10": 0.56, "HSE06-D3(BJ)": 0.58, "rev-vdW-DF2": 0.58, "RPBE": 0.65, "ωB97M-V": 0.58}, {"member": "InF₃(01-12)", "note": "F* + SnCl₄ → Cl* + SnFCl₃. Its own record lists a doubt.", "r²SCAN+rVV10": 0.01, "HSE06-D3(BJ)": -0.01, "rev-vdW-DF2": -0.02, "RPBE": 0.09, "ωB97M-V": 0.02}, {"member": "LaF₃(0001)", "note": "F* + SnCl₄ → Cl* + SnFCl₃.", "r²SCAN+rVV10": 0.17, "HSE06-D3(BJ)": 0.13, "rev-vdW-DF2": 0.23, "RPBE": 0.36, "ωB97M-V": 0.14}, {"member": "LiF(100)", "note": "F* + SnCl₄ → Cl* + SnFCl₃.", "r²SCAN+rVV10": 0.62, "HSE06-D3(BJ)": 0.53, "rev-vdW-DF2": 0.7, "RPBE": 0.75, "ωB97M-V": 0.61}, {"member": "MgF₂(110)", "note": "F* + SnCl₄ → Cl* + SnFCl₃. The surface after is in the lowest form that was found with the ligand on that atom, and not the path's own. Its own record lists a doubt. ", "r²SCAN+rVV10": 1.18, "rev-vdW-DF2": 1.24, "RPBE": 1.41, "HSE06-D3(BJ)": 1.15, "ωB97M-V": 1.17}, {"member": "ScF₃(100) at its fivefold site", "note": "F* + SnCl₄ → Cl* + SnFCl₃.", "r²SCAN+rVV10": 0.36, "HSE06-D3(BJ)": 0.47, "rev-vdW-DF2": 0.46, "RPBE": 0.63, "ωB97M-V": 0.34}, {"member": "ZnF₂(110)", "note": "F* + SnCl₄ → Cl* + SnFCl₃. The surface after is in the lowest form that was found with the ligand on that atom, and not the path's own. Its own record lists a doubt.", "r²SCAN+rVV10": 0.07, "rev-vdW-DF2": 0.04, "RPBE": 0.22, "HSE06-D3(BJ)": 0.13, "ωB97M-V": 0.07}, {"member": "amorphous AlOF", "note": "F* + SnCl₄ → Cl* + SnFCl₃. The surfaces before and after are each in the lowest form that was found with the ligand on that atom, and not the path's own. In that form, 1 of the surface's own O has changed site. That state's energy includes this, on which the methods can differ much. Any moves count from a rebuilt surface, 0.21 eV below the prepared one in r²SCAN+rVV10, in which the Al atom has 4 F and 2 O as neighbours. An O and an F have also traded sites about 5 Å from that atom, which gives 0.05 eV of that gain. Its own record lists a doubt.", "r²SCAN+rVV10": 0.61, "rev-vdW-DF2": 0.66, "RPBE": 0.7, "HSE06-D3(BJ)": 0.61, "ωB97M-V": 0.63}, {"member": "amorphous Al₂O₃ with 7.2 F per nm²", "note": "F* + SnCl₄ → Cl* + SnFCl₃. It's on the prepared surface, which can rebuild to a lower form. Its own record lists a doubt.", "r²SCAN+rVV10": 0.56, "HSE06-D3(BJ)": 0.56, "rev-vdW-DF2": 0.58, "RPBE": 0.59, "ωB97M-V": 0.56}, {"member": "amorphous HfF₄", "note": "F* + SnCl₄ → Cl* + SnFCl₃. Its own record lists a doubt.", "r²SCAN+rVV10": 0.51, "HSE06-D3(BJ)": 0.53, "rev-vdW-DF2": 0.55, "RPBE": 0.63, "ωB97M-V": 0.53}, {"member": "amorphous HfO₂ with 6.7 F per nm²", "note": "F* + SnCl₄ → Cl* + SnFCl₃. The whole face can rebuild to a lower form. The surfaces before and after are each in the lowest form that was found with the ligand on that atom, and not the path's own. Any moves count from a rebuilt surface, 0.21 eV below the prepared one in r²SCAN+rVV10, in which the Hf atom has 5 F and 1 O as neighbours. An O and an F beside that atom have traded sites. Its own record lists a doubt.", "r²SCAN+rVV10": 0.52, "rev-vdW-DF2": 0.51, "RPBE": 0.57, "HSE06-D3(BJ)": 0.46, "ωB97M-V": 0.54}, {"member": "amorphous SiO₂ with 4.1 F per nm²", "note": "F* + SnCl₄ → Cl* + SnFCl₃. It's on the prepared surface, which can rebuild to a lower form. Its own record lists a doubt.", "r²SCAN+rVV10": 0.9, "CCSD(T) on a cluster": 0.97, "HSE06-D3(BJ)": 0.9, "rev-vdW-DF2": 0.85, "RPBE": 0.82, "ωB97M-V": 0.9}, {"member": "fluorinated bixbyite In₂O₃(111), with 3.4 F per nm²", "note": "F* + SnCl₄ → Cl* + SnFCl₃. Its own record lists a doubt. ", "r²SCAN+rVV10": -0.06, "HSE06-D3(BJ)": -0.15, "rev-vdW-DF2": -0.03, "RPBE": 0.12, "ωB97M-V": -0.07}, {"member": "fluorinated monoclinic HfO₂(-111), with 18.3 F per nm²", "note": "F* + SnCl₄ → Cl* + SnFCl₃. It's on the prepared surface, which can rebuild to a lower form. Its own record lists a doubt.", "r²SCAN+rVV10": 0.75, "HSE06-D3(BJ)": 0.71, "rev-vdW-DF2": 0.74, "RPBE": 0.86, "ωB97M-V": 0.74}, {"member": "fluorinated monoclinic ZrO₂(-111), with 18.0 F per nm²", "note": "F* + SnCl₄ → Cl* + SnFCl₃. Once the gas had left, the ligand moved to another atom. It's on the prepared surface, which can rebuild to a lower form. Its own record lists a doubt.", "r²SCAN+rVV10": 0.66, "HSE06-D3(BJ)": 0.56, "rev-vdW-DF2": 0.65, "RPBE": 0.74, "ωB97M-V": 0.67}, {"member": "fluorinated wurtzite ZnO(10-10), with 11.9 F per nm²", "note": "F* + SnCl₄ → Cl* + SnFCl₃. It's on the prepared surface, which can rebuild to a lower form. Its own record lists a doubt.", "r²SCAN+rVV10": -0.26, "HSE06-D3(BJ)": -0.27, "rev-vdW-DF2": -0.22, "RPBE": -0.07, "ωB97M-V": -0.22}, {"member": "fluorinated α-Al₂O₃(0001), with 10.2 F per nm²", "note": "F* + SnCl₄ → Cl* + SnFCl₃. It's on the prepared surface, which can rebuild to a lower form. Its own record lists a doubt.", "r²SCAN+rVV10": 0.52, "HSE06-D3(BJ)": 0.51, "rev-vdW-DF2": 0.54, "RPBE": 0.55, "ωB97M-V": 0.53}, {"member": "fluorinated α-Al₂O₃(0001), with 15.3 F per nm²", "note": "F* + SnCl₄ → Cl* + SnFCl₃. The surface after is in the lowest form that was found with the ligand on that atom, and not the path's own. Its own record lists a doubt.", "r²SCAN+rVV10": 1.47, "rev-vdW-DF2": 1.43, "RPBE": 1.6, "HSE06-D3(BJ)": 1.38, "ωB97M-V": 1.42}, {"member": "fluorinated β-Ga₂O₃(010), with 11.6 F per nm²", "note": "F* + SnCl₄ → Cl* + SnFCl₃. It's on the prepared surface, which can rebuild to a lower form. Its own record lists a doubt.", "r²SCAN+rVV10": -0.06, "HSE06-D3(BJ)": -0.1, "rev-vdW-DF2": -0.05, "RPBE": 0.08, "ωB97M-V": -0.03}, {"member": "α-AlF₃(01-12) at its fivefold site", "note": "F* + SnCl₄ → Cl* + SnFCl₃. Once the gas had left, the ligand moved to another atom. A first search with the ligand held on the reacting atom put it 0.6 eV higher in r²SCAN+rVV10. Its own record lists a doubt.", "r²SCAN+rVV10": 0.68, "HSE06-D3(BJ)": 0.68, "rev-vdW-DF2": 0.68, "RPBE": 0.71, "ωB97M-V": 0.67}, {"member": "α-AlF₃(01-12) at its sixfold site", "note": "F* + SnCl₄ → Cl* + SnFCl₃. Its own record lists a doubt.", "r²SCAN+rVV10": 0.68, "HSE06-D3(BJ)": 0.68, "rev-vdW-DF2": 0.68, "RPBE": 0.72, "ωB97M-V": 0.67}, {"member": "α-AlF₃(01-12) with one added AlF₃ unit", "note": "F* + SnCl₄ → Cl* + SnFCl₃. Its own record lists a doubt.", "r²SCAN+rVV10": 0.64, "HSE06-D3(BJ)": 0.65, "rev-vdW-DF2": 0.65, "RPBE": 0.6, "ωB97M-V": 0.64}, {"member": "α-cristobalite SiO₂(101) with 4.9 F per nm²", "note": "F* + SnCl₄ → Cl* + SnFCl₃.", "r²SCAN+rVV10": 0.86, "CCSD(T) on a cluster": 0.92, "HSE06-D3(BJ)": 0.85, "rev-vdW-DF2": 0.81, "RPBE": 0.82, "ωB97M-V": 0.86}, {"member": "β-ZrF₄(-111)", "note": "F* + SnCl₄ → Cl* + SnFCl₃. Its own record lists a doubt.", "r²SCAN+rVV10": 0.6, "HSE06-D3(BJ)": 0.62, "rev-vdW-DF2": 0.62, "RPBE": 0.64, "ωB97M-V": 0.65}, {"member": "β-ZrF₄(100)", "note": "F* + SnCl₄ → Cl* + SnFCl₃.", "r²SCAN+rVV10": 0.58, "HSE06-D3(BJ)": 0.61, "rev-vdW-DF2": 0.61, "RPBE": 0.68, "ωB97M-V": 0.63}, {"member": "β-ZrF₄(100) with one added ZrF₄ unit", "note": "F* + SnCl₄ → Cl* + SnFCl₃. The surfaces before and after are each in the lowest form that was found with the ligand on that atom, and not the path's own. Any moves count from a rebuilt surface, 0.06 eV below the prepared one in r²SCAN+rVV10, in which the Zr atom has 6 F as neighbours. r²SCAN+rVV10 chose those forms, and in rev-vdW-DF2, RPBE and HSE06-D3(BJ) the path's own starting surface is lower, and in rev-vdW-DF2, RPBE and HSE06-D3(BJ) the path's own product is lower. Its own record lists a doubt.", "r²SCAN+rVV10": 0.58, "rev-vdW-DF2": 0.61, "RPBE": 0.62, "HSE06-D3(BJ)": 0.61, "ωB97M-V": 0.64}], "agreement": {"margin": 0.03, "all methods but RPBE and CCSD(T) on a cluster": {"on_each_member's_sign": {"agree": 23, "disagree": 0, "too_close_to_tell": 3}, "on_each_pair's_order": {"agree": 264, "disagree": 11, "too_close_to_tell": 50}}, "all methods": {"on_each_member's_sign": {"agree": 23, "disagree": 2, "too_close_to_tell": 1}, "on_each_pair's_order": {"agree": 246, "disagree": 24, "too_close_to_tell": 55}}, "HSE06-D3(BJ) against r²SCAN+rVV10": {"on_each_member's_sign": {"agree": 25, "disagree": 0, "too_close_to_tell": 1}, "on_each_pair's_order": {"agree": 279, "disagree": 7, "too_close_to_tell": 39}, "mean_difference": -0.0127, "mean_absolute_difference_as_percent_of_the_mean_size": 6.4, "mean_absolute_difference_in_changes_between_members_as_percent_of_their_mean_size": 13.0}, "rev-vdW-DF2 against r²SCAN+rVV10": {"on_each_member's_sign": {"agree": 24, "disagree": 0, "too_close_to_tell": 2}, "on_each_pair's_order": {"agree": 288, "disagree": 1, "too_close_to_tell": 36}, "mean_difference": 0.015, "mean_absolute_difference_as_percent_of_the_mean_size": 5.9, "mean_absolute_difference_in_changes_between_members_as_percent_of_their_mean_size": 10.6}, "ωB97M-V against r²SCAN+rVV10": {"on_each_member's_sign": {"agree": 24, "disagree": 0, "too_close_to_tell": 2}, "on_each_pair's_order": {"agree": 285, "disagree": 0, "too_close_to_tell": 40}, "mean_difference": 0.00692, "mean_absolute_difference_as_percent_of_the_mean_size": 3.5, "mean_absolute_difference_in_changes_between_members_as_percent_of_their_mean_size": 6.9}, "RPBE against r²SCAN+rVV10": {"on_each_member's_sign": {"agree": 23, "disagree": 2, "too_close_to_tell": 1}, "on_each_pair's_order": {"agree": 270, "disagree": 10, "too_close_to_tell": 45}, "mean_difference": 0.0915, "mean_absolute_difference_as_percent_of_the_mean_size": 18.7, "mean_absolute_difference_in_changes_between_members_as_percent_of_their_mean_size": 22.9}, "CCSD(T) on a cluster against r²SCAN+rVV10": {"on_each_member's_sign": {"agree": 2, "disagree": 0}, "on_each_pair's_order": {"agree": 1, "disagree": 0}, "mean_difference": 0.065, "mean_absolute_difference_as_percent_of_the_mean_size": 7.4, "mean_absolute_difference_in_changes_between_members_as_percent_of_their_mean_size": 25.0}}}]}